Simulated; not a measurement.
{"material": "amorphous Al₂Ti₂O₇ on InAs", "family": "amorphous insulators on silicon, germanium and other cubic channels", "design": {"channel": "InAs", "host": "Ti", "guest": "Al", "share": 0.5, "nitrogen": 0}, "what": "one periodic stack of amorphous Al₂Ti₂O₇ and InAs(001), with two interfaces", "formula": "Al30In48Ti30As40O117", "method": "A stack is periodic, with two abrupt interfaces on InAs(001), and has no native oxide, interlayer, hydrogen or fixed charge. Both of the channel's faces end in In. The insulator has just enough extra anions to take the electrons of the faces' cut bonds. The insulator was melted and quenched between the faces by the learned potential PET-MAD, with every mass set to 25 u, under restraints that keep the channel whole, its back bonds free of anions, the anions apart and the film unpolarised. Then r²SCAN relaxed it for up to about eight steps at one k-point, with the channel's inner planes held, and lined up the two sides by the potentials at their atoms. The insulator's edges are medians over 6 cells of the glass alone, which PET-MAD quenched and r²SCAN relaxed. They are from PBE0 with 1/ε∞ of exact exchange, in one snapshot of PET-MAD's zero-point and 300 K vibrations. The channel's edges are HSE06's at r²SCAN's lattice, with the valence edge raised as spin–orbit coupling raises r²SCAN's. The code is our DFT code, but for the channel's lattice and spin–orbit shift and the glass's ε∞, which are VASP's.", "check_against_measurements": {"summary": "This method failed its check, against internal photoemission from one group on 12 channels and photoemission from seven groups on silicon. Between channels, a change in the insulator's conduction edge over the channel's valence edge was 0.68 eV off (root mean square), where 0.5 was allowed and predicting no change gives 0.70. A change of insulator was 0.69 eV off for electrons, against 0.64, and 0.87 for holes, against 0.92. Without silica, both were about twice as far off as predicting no change. Against internal photoemission, the conduction edges of insulators other than silica lay 0.5 eV too low on silicon, on average, and 0.5 eV too high on germanium. Barriers for holes were 0.7 eV too high on average, and Al₂O₃'s and HfO₂'s on silicon 0.9 to 2.3 eV too high. Nine of the alloy channels weren't compared, SiGe among them. The channel's gap, which the barrier for electrons subtracts, is unchecked, as are the density, the permittivity and the bonds.", "properties": {}}, "caveats": ["The potential feels no long-range field, and it sets where the ions near the interface end up, and so the interface's dipole. Melting eight pairs again in r²SCAN moved their mean barriers by up to 0.7 eV, and the standard errors leave that out.", "A stack has a gap if r²SCAN gives it over 0.3 eV at its one k-point. The others are averaged in, and the mean is unsound if they are the majority.", "By our own rule, a cell is partly crystallised if its cations' strongest Bragg peak is over half a perfect crystal's. Glassy ones have 0.15 to 0.4 of it, and some lie between.", "The hybrid's gaps of these glasses can miss those of real films by about 2 eV either way. Silica's is 9.9 eV against a measured 8.9 (Afanas'ev and Stesmans, 2000)."], "against_photoemission": "This very pair wasn't compared. In the check's Al₂O₃ on InAs, the insulator's conduction edge over the channel's valence edge is 0.26 eV above one group's measured value, and the barrier for holes is 0.80 eV above what follows from that group's gap of the insulator. This design may miss by another amount.", "this_stack": {"electron_barrier_ev": 2.534, "hole_barrier_ev": 2.794, "r2scan_gap_at_one_k_point_ev": 1.205}, "mean_of_all_stacks": {"electron_barrier_ev": 2.378, "hole_barrier_ev": 2.954, "percent_with_a_gap": 100.0}, "partly_crystallised": false, "strongest_bragg_peak_of_the_cations": 0.142, "mean_atom_of_the_channel_faces": {"bonds_to_insulator_anions": 2.5, "bonds_to_insulator_cations": 0.438, "bonds_along_the_face": 0.0, "share_with_under_four_bonds": 0.0}, "largest_force_left_ev_angstrom": 0.119, "quench_ps": 13.8, "structure_from_learned_potential": {"lattice_angstrom": [[12.219, 0.0, 0.0], [0.0, 12.219, 0.0], [0.0, 0.0, 32.007]], "sites_fractional": [["In", 0.9475, 0.989, 0.4867], ["In", 0.2734, 0.2885, 0.4822], ["In", 0.9924, 0.503, 0.4543], ["In", 0.2517, 0.7268, 0.484], ["In", 0.5237, 0.0482, 0.4821], ["In", 0.7753, 0.2715, 0.469], ["In", 0.5274, 0.4974, 0.4763], ["In", 0.7327, 0.7505, 0.4846], ["As", 0.1385, 0.3719, 0.4255], ["As", 0.3699, 0.1348, 0.4346], ["As", 0.1193, 0.8713, 0.44], ["As", 0.3861, 0.6229, 0.4326], ["As", 0.6309, 0.3741, 0.424], ["As", 0.8728, 0.1179, 0.4276], ["As", 0.6212, 0.8887, 0.4356], ["As", 0.8573, 0.6453, 0.426], ["In", 0.003, 0.2464, 0.3815], ["In", 0.2426, 0.9944, 0.3872], ["In", 0.0079, 0.7566, 0.3838], ["In", 0.2592, 0.508, 0.3812], ["In", 0.4956, 0.2462, 0.3816], ["In", 0.7449, 0.9954, 0.3811], ["In", 0.5015, 0.7565, 0.3842], ["In", 0.7518, 0.5056, 0.3792], ["As", 0.125, 0.125, 0.334], ["As", 0.375, 0.375, 0.334], ["As", 0.125, 0.625, 0.334], ["As", 0.375, 0.875, 0.334], ["As", 0.625, 0.125, 0.334], ["As", 0.875, 0.375, 0.334], ["As", 0.625, 0.625, 0.334], ["As", 0.875, 0.875, 0.334], ["In", 0.0, 0.0, 0.2863], ["In", 0.25, 0.25, 0.2863], ["In", 0.0, 0.5, 0.2863], ["In", 0.25, 0.75, 0.2863], ["In", 0.5, 0.0, 0.2863], ["In", 0.75, 0.25, 0.2863], ["In", 0.5, 0.5, 0.2863], ["In", 0.75, 0.75, 0.2863], ["As", 0.125, 0.375, 0.2386], ["As", 0.375, 0.125, 0.2386], ["As", 0.125, 0.875, 0.2386], ["As", 0.375, 0.625, 0.2386], ["As", 0.625, 0.375, 0.2386], ["As", 0.875, 0.125, 0.2386], ["As", 0.625, 0.875, 0.2386], ["As", 0.875, 0.625, 0.2386], ["In", 0.0, 0.25, 0.1909], ["In", 0.25, 0.0, 0.1909], ["In", 0.0, 0.75, 0.1909], ["In", 0.25, 0.5, 0.1909], ["In", 0.5, 0.25, 0.1909], ["In", 0.75, 0.0, 0.1909], ["In", 0.5, 0.75, 0.1909], ["In", 0.75, 0.5, 0.1909], ["As", 0.125, 0.125, 0.1432], ["As", 0.375, 0.375, 0.1432], ["As", 0.125, 0.625, 0.1432], ["As", 0.375, 0.875, 0.1432], ["As", 0.625, 0.125, 0.1432], ["As", 0.875, 0.375, 0.1432], ["As", 0.625, 0.625, 0.1432], ["As", 0.875, 0.875, 0.1432], ["In", 0.9954, 0.0042, 0.0926], ["In", 0.2411, 0.259, 0.0976], ["In", 0.9944, 0.5033, 0.0979], ["In", 0.2434, 0.7573, 0.0965], ["In", 0.4941, 0.0088, 0.1], ["In", 0.7462, 0.2563, 0.0909], ["In", 0.4922, 0.5104, 0.0943], ["In", 0.7445, 0.7578, 0.0964], ["As", 0.113, 0.3764, 0.0499], ["As", 0.3682, 0.1315, 0.0539], ["As", 0.141, 0.8933, 0.044], ["As", 0.3544, 0.6291, 0.0464], ["As", 0.6168, 0.3938, 0.0443], ["As", 0.8803, 0.1334, 0.0418], ["As", 0.6163, 0.8916, 0.0524], ["As", 0.8907, 0.6454, 0.0523], ["In", 0.0233, 0.2538, 0.99], ["In", 0.2647, 0.0282, 0.9939], ["In", 0.0482, 0.7351, 0.0034], ["In", 0.2182, 0.5024, 0.9982], ["In", 0.4754, 0.2573, 0.0042], ["In", 0.7227, 0.0276, 0.0016], ["In", 0.4485, 0.8025, 0.0148], ["In", 0.7727, 0.5172, 0.0068], ["Al", 0.8853, 0.6566, 0.7708], ["O", 0.5838, 0.203, 0.5034], ["O", 0.939, 0.4832, 0.6401], ["Ti", 0.2054, 0.2815, 0.6015], ["O", 0.1118, 0.5396, 0.8804], ["O", 0.9103, 0.2197, 0.939], ["O", 0.3827, 0.412, 0.5053], ["O", 0.8149, 0.9294, 0.7022], ["O", 0.3311, 0.3983, 0.9676], ["O", 0.3421, 0.8282, 0.8835], ["O", 0.8085, 0.5139, 0.5525], ["O", 0.8474, 0.8696, 0.5134], ["Ti", 0.1305, 0.9948, 0.8035], ["O", 0.5161, 0.1225, 0.6439], ["O", 0.7655, 0.5718, 0.7768], ["O", 0.0892, 0.6195, 0.4864], ["O", 0.8258, 0.6756, 0.6635], ["O", 0.9695, 0.9929, 0.9168], ["Ti", 0.6315, 0.5066, 0.7803], ["O", 0.5893, 0.9227, 0.6606], ["Al", 0.3364, 0.6954, 0.5788], ["Al", 0.2184, 0.3729, 0.761], ["O", 0.56, 0.6288, 0.8027], ["O", 0.4798, 0.3012, 0.5804], ["O", 0.5159, 0.9785, 0.5408], ["O", 0.6235, 0.0508, 0.7348], ["Al", 0.429, 0.2519, 0.8937], ["O", 0.4232, 0.8018, 0.7951], ["O", 0.4103, 0.0246, 0.7854], ["Ti", 0.4343, 0.4386, 0.7018], ["Al", 0.1933, 0.2376, 0.844], ["Ti", 0.6389, 0.0672, 0.8742], ["O", 0.3574, 0.7978, 0.5386], ["O", 0.6729, 0.1582, 0.585], ["Al", 0.6606, 0.9243, 0.7085], ["Al", 0.066, 0.0344, 0.6269], ["O", 0.0522, 0.144, 0.7906], ["O", 0.9019, 0.3837, 0.4867], ["Ti", 0.4561, 0.8573, 0.9158], ["Al", 0.6347, 0.4088, 0.8786], ["O", 0.9571, 0.5475, 0.7247], ["Al", 0.8495, 0.3554, 0.9358], ["Ti", 0.8947, 0.403, 0.5452], ["O", 0.1896, 0.0427, 0.6628], ["Ti", 0.5219, 0.1675, 0.717], ["Ti", 0.3931, 0.9306, 0.5624], ["Al", 0.6761, 0.5731, 0.5517], ["O", 0.139, 0.6272, 0.9652], ["O", 0.0441, 0.9342, 0.8414], ["O", 0.5898, 0.3909, 0.8198], ["O", 0.7356, 0.9033, 0.9578], ["O", 0.0228, 0.9469, 0.7553], ["O", 0.8746, 0.2745, 0.6753], ["Ti", 0.3364, 0.0784, 0.6545], ["Ti", 0.7206, 0.3237, 0.6814], ["O", 0.0766, 0.3167, 0.8547], ["O", 0.7261, 0.7275, 0.5562], ["Al", 0.6117, 0.6695, 0.8517], ["O", 0.5439, 0.484, 0.7382], ["O", 0.7853, 0.9643, 0.7896], ["Ti", 0.8785, 0.0971, 0.9021], ["O", 0.0852, 0.3393, 0.7398], ["O", 0.8707, 0.7828, 0.801], ["O", 0.9914, 0.5897, 0.8025], ["O", 0.8957, 0.84, 0.6133], ["O", 0.9116, 0.2949, 0.5906], ["O", 0.4333, 0.5804, 0.5769], ["O", 0.109, 0.3286, 0.6383], ["O", 0.2328, 0.8776, 0.8011], ["O", 0.8401, 0.146, 0.7455], ["O", 0.029, 0.7134, 0.658], ["Al", 0.9499, 0.5941, 0.6711], ["Ti", 0.5926, 0.6448, 0.9369], ["O", 0.6369, 0.5714, 0.606], ["O", 0.7341, 0.11, 0.9237], ["O", 0.1794, 0.1676, 0.9728], ["Al", 0.312, 0.7889, 0.8313], ["O", 0.391, 0.8662, 0.7063], ["O", 0.2124, 0.0086, 0.7457], ["O", 0.4851, 0.3927, 0.8976], ["O", 0.1561, 0.4799, 0.7901], ["O", 0.6499, 0.2624, 0.7251], ["O", 0.1161, 0.1465, 0.5961], ["O", 0.2169, 0.2335, 0.5395], ["Al", 0.1238, 0.5823, 0.8263], ["O", 0.6338, 0.3221, 0.6376], ["O", 0.897, 0.1748, 0.8542], ["Ti", 0.4105, 0.434, 0.5611], ["O", 0.7355, 0.6545, 0.9571], ["Al", 0.0724, 0.4076, 0.8976], ["O", 0.9283, 0.4119, 0.8955], ["O", 0.5912, 0.4355, 0.5384], ["Ti", 0.8983, 0.32, 0.845], ["Al", 0.7256, 0.0896, 0.7728], ["O", 0.224, 0.747, 0.6094], ["O", 0.1255, 0.3609, 0.9453], ["O", 0.4405, 0.7462, 0.6209], ["O", 0.1077, 0.7803, 0.9051], ["O", 0.6505, 0.1436, 0.817], ["O", 0.7115, 0.9543, 0.5921], ["Al", 0.1042, 0.0041, 0.7093], ["O", 0.53, 0.7256, 0.8903], ["Ti", 0.165, 0.0863, 0.5455], ["O", 0.2291, 0.098, 0.8314], ["O", 0.8796, 0.0841, 0.5394], ["O", 0.5731, 0.2027, 0.8968], ["O", 0.4335, 0.5097, 0.6542], ["Al", 0.2538, 0.275, 0.9451], ["O", 0.5307, 0.7693, 0.9605], ["O", 0.0885, 0.0722, 0.5007], ["O", 0.3212, 0.5881, 0.9193], ["Al", 0.4567, 0.8561, 0.6572], ["Ti", 0.0091, 0.4589, 0.7647], ["Ti", 0.8099, 0.7916, 0.9393], ["Ti", 0.8889, 0.8868, 0.7565], ["Al", 0.5043, 0.6155, 0.6274], ["O", 0.5204, 0.5389, 0.9609], ["O", 0.4678, 0.2225, 0.766], ["O", 0.5361, 0.9693, 0.8914], ["Al", 0.6339, 0.0453, 0.6253], ["O", 0.2629, 0.2737, 0.796], ["Al", 0.4967, 0.2624, 0.6329], ["Ti", 0.9843, 0.2116, 0.7521], ["O", 0.7643, 0.9914, 0.8663], ["O", 0.0374, 0.4574, 0.5488], ["O", 0.3943, 0.2101, 0.9476], ["O", 0.2254, 0.6749, 0.841], ["O", 0.772, 0.2849, 0.5363], ["O", 0.3233, 0.2137, 0.6291], ["Al", 0.5512, 0.2517, 0.8102], ["O", 0.2977, 0.0199, 0.5392], ["O", 0.0273, 0.9264, 0.6693], ["Al", 0.004, 0.871, 0.8887], ["Ti", 0.704, 0.5895, 0.6586], ["O", 0.9137, 0.7543, 0.7284], ["Al", 0.354, 0.1521, 0.8002], ["O", 0.66, 0.7935, 0.8299], ["O", 0.1002, 0.9391, 0.5867], ["O", 0.8638, 0.8118, 0.8832], ["O", 0.7032, 0.3564, 0.9316], ["O", 0.6305, 0.8203, 0.7423], ["O", 0.3773, 0.9124, 0.9675], ["Ti", 0.1007, 0.5909, 0.5412], ["Ti", 0.1908, 0.657, 0.9068], ["O", 0.6209, 0.1692, 0.9888], ["Ti", 0.8302, 0.1619, 0.5786], ["O", 0.7283, 0.1086, 0.663], ["O", 0.4387, 0.2057, 0.8412], ["Ti", 0.3413, 0.9249, 0.7561], ["O", 0.247, 0.6219, 0.5415], ["O", 0.9228, 0.0895, 0.6273], ["Ti", 0.9121, 0.817, 0.6688], ["Al", 0.4109, 0.4807, 0.9322], ["O", 0.0207, 0.1262, 0.7056], ["Al", 0.7874, 0.866, 0.8354], ["O", 0.9341, 0.7947, 0.964], ["O", 0.388, 0.0933, 0.7061], ["O", 0.2757, 0.2729, 0.8891], ["O", 0.7325, 0.4687, 0.6912], ["Ti", 0.864, 0.1143, 0.6803], ["Al", 0.9671, 0.3468, 0.6383], ["Al", 0.5627, 0.7752, 0.7847], ["O", 0.7619, 0.3525, 0.8559], ["O", 0.4621, 0.297, 0.6855], ["O", 0.9173, 0.3509, 0.7866], ["O", 0.6478, 0.5568, 0.8829], ["O", 0.3857, 0.9543, 0.6225], ["Al", 0.6564, 0.2216, 0.9404], ["O", 0.6301, 0.618, 0.5008], ["O", 0.2825, 0.4071, 0.5855], ["Ti", 0.7955, 0.8532, 0.5694], ["O", 0.3055, 0.4332, 0.7268], ["Ti", 0.6177, 0.2763, 0.5491], ["Ti", 0.0893, 0.7933, 0.6077], ["O", 0.8852, 0.4068, 0.984], ["O", 0.0358, 0.7061, 0.5671], ["O", 0.5874, 0.658, 0.6743]]}, "structure_after_r2scan": {"lattice_angstrom": [[12.219, 0.0, 0.0], [0.0, 12.219, 0.0], [0.0, 0.0, 32.007]], "sites_fractional": [["In", 0.9548, 0.9771, 0.485], ["In", 0.2705, 0.2748, 0.4807], ["In", 0.9887, 0.49, 0.4559], ["In", 0.2476, 0.7233, 0.4781], ["In", 0.5257, 0.034, 0.4834], ["In", 0.7592, 0.2519, 0.4693], ["In", 0.5237, 0.4887, 0.4743], ["In", 0.7337, 0.7363, 0.4828], ["As", 0.1369, 0.3647, 0.4255], ["As", 0.3719, 0.123, 0.4352], ["As", 0.1176, 0.8663, 0.4366], ["As", 0.3854, 0.6167, 0.4305], ["As", 0.6267, 0.3648, 0.4229], ["As", 0.8728, 0.11, 0.4281], ["As", 0.6213, 0.8791, 0.4353], ["As", 0.8574, 0.6339, 0.4256], ["In", 0.998, 0.242, 0.382], ["In", 0.2409, 0.9921, 0.3866], ["In", 0.0025, 0.7511, 0.3832], ["In", 0.255, 0.5035, 0.3812], ["In", 0.4903, 0.2402, 0.3816], ["In", 0.7427, 0.9916, 0.3815], ["In", 0.5001, 0.7532, 0.3837], ["In", 0.7464, 0.4993, 0.3795], ["As", 0.125, 0.125, 0.334], ["As", 0.375, 0.375, 0.334], ["As", 0.125, 0.625, 0.334], ["As", 0.375, 0.875, 0.334], ["As", 0.625, 0.125, 0.334], ["As", 0.875, 0.375, 0.334], ["As", 0.625, 0.625, 0.334], ["As", 0.875, 0.875, 0.334], ["In", 0.0, 0.0, 0.2863], ["In", 0.25, 0.25, 0.2863], ["In", 0.0, 0.5, 0.2863], ["In", 0.25, 0.75, 0.2863], ["In", 0.5, 0.0, 0.2863], ["In", 0.75, 0.25, 0.2863], ["In", 0.5, 0.5, 0.2863], ["In", 0.75, 0.75, 0.2863], ["As", 0.125, 0.375, 0.2386], ["As", 0.375, 0.125, 0.2386], ["As", 0.125, 0.875, 0.2386], ["As", 0.375, 0.625, 0.2386], ["As", 0.625, 0.375, 0.2386], ["As", 0.875, 0.125, 0.2386], ["As", 0.625, 0.875, 0.2386], ["As", 0.875, 0.625, 0.2386], ["In", 0.0, 0.25, 0.1909], ["In", 0.25, 0.0, 0.1909], ["In", 0.0, 0.75, 0.1909], ["In", 0.25, 0.5, 0.1909], ["In", 0.5, 0.25, 0.1909], ["In", 0.75, 0.0, 0.1909], ["In", 0.5, 0.75, 0.1909], ["In", 0.75, 0.5, 0.1909], ["As", 0.125, 0.125, 0.1432], ["As", 0.375, 0.375, 0.1432], ["As", 0.125, 0.625, 0.1432], ["As", 0.375, 0.875, 0.1432], ["As", 0.625, 0.125, 0.1432], ["As", 0.875, 0.375, 0.1432], ["As", 0.625, 0.625, 0.1432], ["As", 0.875, 0.875, 0.1432], ["In", 0.9984, 0.0009, 0.0918], ["In", 0.2446, 0.2549, 0.0967], ["In", 0.9992, 0.4988, 0.0969], ["In", 0.2472, 0.7531, 0.0959], ["In", 0.4986, 0.0041, 0.0991], ["In", 0.7503, 0.2515, 0.0906], ["In", 0.4986, 0.5039, 0.0938], ["In", 0.7487, 0.7534, 0.0958], ["As", 0.116, 0.3696, 0.0479], ["As", 0.3697, 0.124, 0.0525], ["As", 0.1435, 0.886, 0.0422], ["As", 0.3607, 0.6235, 0.0461], ["As", 0.621, 0.3854, 0.0423], ["As", 0.8838, 0.1286, 0.04], ["As", 0.6201, 0.8855, 0.0509], ["As", 0.8936, 0.6393, 0.0502], ["In", 0.0303, 0.2434, 0.9873], ["In", 0.2706, 0.0174, 0.9916], ["In", 0.0544, 0.7227, 0.0018], ["In", 0.2302, 0.494, 0.9983], ["In", 0.4795, 0.2463, 0.0022], ["In", 0.7276, 0.0179, 0.9997], ["In", 0.4538, 0.7957, 0.0131], ["In", 0.7792, 0.5058, 0.0053], ["Al", 0.8883, 0.6382, 0.7684], ["O", 0.6002, 0.1838, 0.5035], ["O", 0.948, 0.4735, 0.637], ["Ti", 0.2162, 0.2593, 0.5999], ["O", 0.1169, 0.5231, 0.8773], ["O", 0.9138, 0.2063, 0.9366], ["O", 0.3856, 0.3945, 0.5023], ["O", 0.8199, 0.9057, 0.7031], ["O", 0.3347, 0.3869, 0.9648], ["O", 0.351, 0.8162, 0.8802], ["O", 0.8052, 0.4966, 0.5531], ["O", 0.8482, 0.8599, 0.5102], ["Ti", 0.1381, 0.9782, 0.8019], ["O", 0.5332, 0.1092, 0.6445], ["O", 0.7663, 0.5552, 0.774], ["O", 0.0822, 0.6274, 0.4799], ["O", 0.819, 0.6675, 0.6616], ["O", 0.9767, 0.9792, 0.9143], ["Ti", 0.6317, 0.4931, 0.7796], ["O", 0.601, 0.9075, 0.6595], ["Al", 0.3262, 0.674, 0.5694], ["Al", 0.2241, 0.3584, 0.7581], ["O", 0.5622, 0.6159, 0.8016], ["O", 0.4783, 0.2691, 0.5744], ["O", 0.5205, 0.948, 0.5389], ["O", 0.636, 0.0409, 0.7329], ["Al", 0.4346, 0.2378, 0.8908], ["O", 0.4275, 0.7867, 0.7924], ["O", 0.4186, 0.0089, 0.7825], ["Ti", 0.439, 0.4276, 0.6985], ["Al", 0.2006, 0.2219, 0.8409], ["Ti", 0.6458, 0.0518, 0.8724], ["O", 0.3485, 0.781, 0.5316], ["O", 0.687, 0.1344, 0.5834], ["Al", 0.6684, 0.9112, 0.708], ["Al", 0.0726, 0.0165, 0.6258], ["O", 0.0609, 0.1279, 0.7896], ["O", 0.8845, 0.3709, 0.4825], ["Ti", 0.4615, 0.844, 0.914], ["Al", 0.6398, 0.395, 0.8766], ["O", 0.9505, 0.5288, 0.7224], ["Al", 0.8545, 0.3426, 0.9336], ["Ti", 0.8925, 0.3898, 0.5408], ["O", 0.1954, 0.0239, 0.6619], ["Ti", 0.5341, 0.155, 0.7118], ["Ti", 0.4041, 0.8967, 0.564], ["Al", 0.6755, 0.5587, 0.5505], ["O", 0.1471, 0.6143, 0.9632], ["O", 0.0496, 0.9177, 0.8393], ["O", 0.5934, 0.3753, 0.8176], ["O", 0.7501, 0.8899, 0.9573], ["O", 0.0306, 0.9314, 0.7537], ["O", 0.8719, 0.2717, 0.6673], ["Ti", 0.3441, 0.0525, 0.6544], ["Ti", 0.7183, 0.3284, 0.6689], ["O", 0.0828, 0.3, 0.8515], ["O", 0.7352, 0.7096, 0.5527], ["Al", 0.6175, 0.6555, 0.8502], ["O", 0.5487, 0.4727, 0.7358], ["O", 0.7952, 0.9482, 0.7878], ["Ti", 0.8841, 0.0826, 0.9004], ["O", 0.0903, 0.3249, 0.7371], ["O", 0.8734, 0.7634, 0.7988], ["O", 0.9968, 0.5727, 0.7994], ["O", 0.8994, 0.8315, 0.6121], ["O", 0.9289, 0.2859, 0.5851], ["O", 0.4259, 0.563, 0.5719], ["O", 0.1175, 0.3117, 0.6353], ["O", 0.2387, 0.8613, 0.7984], ["O", 0.8459, 0.1393, 0.7435], ["O", 0.0252, 0.6976, 0.6547], ["Al", 0.9426, 0.582, 0.6693], ["Ti", 0.5981, 0.633, 0.9357], ["O", 0.6302, 0.576, 0.6042], ["O", 0.7379, 0.095, 0.9216], ["O", 0.1854, 0.1555, 0.9701], ["Al", 0.3173, 0.7724, 0.829], ["O", 0.3977, 0.8517, 0.7035], ["O", 0.2203, 0.9955, 0.7439], ["O", 0.4901, 0.3788, 0.8948], ["O", 0.1608, 0.4645, 0.787], ["O", 0.6603, 0.2546, 0.7107], ["O", 0.1283, 0.1254, 0.595], ["O", 0.2241, 0.2147, 0.5384], ["Al", 0.13, 0.5667, 0.8236], ["O", 0.6328, 0.3086, 0.6247], ["O", 0.9009, 0.1586, 0.8518], ["Ti", 0.4194, 0.4118, 0.5572], ["O", 0.7427, 0.6428, 0.9545], ["Al", 0.0778, 0.3909, 0.8943], ["O", 0.9335, 0.3959, 0.8926], ["O", 0.5899, 0.4208, 0.5406], ["Ti", 0.9024, 0.3041, 0.8432], ["Al", 0.7374, 0.074, 0.7717], ["O", 0.2153, 0.7125, 0.6028], ["O", 0.1296, 0.3447, 0.9418], ["O", 0.4326, 0.7443, 0.608], ["O", 0.1164, 0.7645, 0.901], ["O", 0.6598, 0.1292, 0.8147], ["O", 0.7095, 0.9289, 0.5882], ["Al", 0.1097, 0.9916, 0.7085], ["O", 0.5381, 0.7131, 0.889], ["Ti", 0.178, 0.0651, 0.5451], ["O", 0.2377, 0.0822, 0.8288], ["O", 0.892, 0.0708, 0.5385], ["O", 0.5796, 0.1896, 0.8932], ["O", 0.4389, 0.5085, 0.653], ["Al", 0.2592, 0.2627, 0.9423], ["O", 0.5358, 0.7569, 0.9592], ["O", 0.1026, 0.0477, 0.4998], ["O", 0.3283, 0.5747, 0.9154], ["Al", 0.4761, 0.8252, 0.6565], ["Ti", 0.0127, 0.4441, 0.7622], ["Ti", 0.8196, 0.777, 0.9373], ["Ti", 0.8978, 0.867, 0.7552], ["Al", 0.4908, 0.6119, 0.6198], ["O", 0.5258, 0.5246, 0.9582], ["O", 0.4842, 0.2091, 0.7623], ["O", 0.5442, 0.9546, 0.8898], ["Al", 0.6439, 0.0237, 0.6239], ["O", 0.2697, 0.2569, 0.7919], ["Al", 0.4897, 0.2395, 0.6285], ["Ti", 0.9929, 0.1979, 0.7521], ["O", 0.7714, 0.9767, 0.8644], ["O", 0.0329, 0.4539, 0.5338], ["O", 0.4007, 0.1989, 0.9448], ["O", 0.2322, 0.6581, 0.8375], ["O", 0.7766, 0.2709, 0.5372], ["O", 0.336, 0.1877, 0.627], ["Al", 0.5585, 0.235, 0.8087], ["O", 0.3099, 0.998, 0.5453], ["O", 0.0305, 0.914, 0.6688], ["Al", 0.0101, 0.8551, 0.8872], ["Ti", 0.684, 0.608, 0.6572], ["O", 0.9229, 0.7354, 0.7265], ["Al", 0.3615, 0.136, 0.7965], ["O", 0.6651, 0.7796, 0.8279], ["O", 0.1034, 0.9187, 0.5861], ["O", 0.8698, 0.797, 0.8805], ["O", 0.7086, 0.3422, 0.9286], ["O", 0.6334, 0.8048, 0.7403], ["O", 0.3828, 0.9012, 0.9648], ["Ti", 0.094, 0.59, 0.5336], ["Ti", 0.1945, 0.6392, 0.9054], ["O", 0.624, 0.1585, 0.9861], ["Ti", 0.8439, 0.1501, 0.5775], ["O", 0.7445, 0.079, 0.6598], ["O", 0.4439, 0.1901, 0.838], ["Ti", 0.3486, 0.9079, 0.7538], ["O", 0.2423, 0.6017, 0.5317], ["O", 0.9359, 0.0835, 0.626], ["Ti", 0.9164, 0.8087, 0.6671], ["Al", 0.4164, 0.4673, 0.9295], ["O", 0.0258, 0.1149, 0.7042], ["Al", 0.7935, 0.8503, 0.8338], ["O", 0.9501, 0.7783, 0.9575], ["O", 0.3996, 0.0823, 0.7047], ["O", 0.282, 0.2591, 0.886], ["O", 0.7107, 0.4753, 0.6797], ["Ti", 0.8712, 0.1179, 0.6784], ["Al", 0.9775, 0.3384, 0.6335], ["Al", 0.5674, 0.7615, 0.7834], ["O", 0.7657, 0.3378, 0.8527], ["O", 0.4679, 0.2886, 0.6802], ["O", 0.9245, 0.3349, 0.7847], ["O", 0.6535, 0.5423, 0.8805], ["O", 0.4029, 0.9377, 0.6236], ["Al", 0.6604, 0.2082, 0.9376], ["O", 0.6282, 0.604, 0.5], ["O", 0.2947, 0.3829, 0.5844], ["Ti", 0.8019, 0.8363, 0.5662], ["O", 0.3105, 0.4191, 0.7236], ["Ti", 0.6249, 0.2571, 0.5524], ["Ti", 0.085, 0.7723, 0.604], ["O", 0.8909, 0.3978, 0.9809], ["O", 0.0226, 0.6999, 0.5612], ["O", 0.5591, 0.6888, 0.6656]]}, "definitions": "The barrier for holes is the channel's valence edge less the insulator's, and that for electrons is the insulator's conduction edge less the channel's. By our own rule, the glass's valence edge passes over one filled level for every 20 anions, which in oxides usually puts it 0.2 to 0.7 eV under the highest, and with nitrogen can put it further. Its conduction edge passes over up to as many empty levels that are spread over fewer than ten atoms.", "run_times": ["r²SCAN and HSE06 on the channel's crystal in our DFT code (8 atoms): 52 s on 16 vCPUs (AMD EPYC).", "melt, quench and vibrations of the glass with PET-MAD, 6 runs (110 atoms): 818 to 1,363 s each on 4 vCPUs (Intel Xeon).", "r²SCAN relaxation of the glass in our DFT code, 6 runs (110 atoms): 114 to 442 s each on 16 vCPUs (AMD EPYC, Intel Xeon).", "levels of the glass in our DFT code, once with HSE06 and twice with dielectric-dependent PBE0, 6 runs (110 atoms): 258 to 387 s each on 16 vCPUs (AMD EPYC, Intel Xeon).", "melt and quench of the insulator on the channel with PET-MAD, 10 runs (265 atoms): 647 to 1,801 s each on 16 vCPUs (AMD EPYC, Intel Xeon).", "r²SCAN relaxation of the stack in our DFT code, 10 runs (265 atoms): 311 to 1,133 s each on 16 vCPUs (AMD EPYC, Intel Xeon)."]}